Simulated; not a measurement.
{"formula": "AlAsO4", "space_group": "P2_1", "property": "refractive index and optical absorption", "method": {"name": "r²SCAN by independent particles, moved to HSE06's gap, without excitons, local fields, phonons or spin–orbit coupling", "program": "dft", "known_error": "In our tests on 54 crystals with direct gaps over 1.2 eV, it missed the refractive index measured below the gap by 3% on average, while Abbe numbers were about a quarter too high, and absorption near the edge was often only half the measured."}, "notes": ["The onsets share the error of HSE06's gap. In our tests on 19 crystals other than halides to which it gave over 6 eV, HSE06 missed the measured gap, mostly an edge of absorption, by 0.65 eV on average, and was usually too narrow.", "The remaining notes are on the crystal's structure and ground state.", "The gap in r²SCAN is typically 20 to 30% too narrow, by our tests."], "caution": "The crystal's structure or ground state is in some doubt; see the notes after the results.", "values": {"refractive_index_at_long_wavelengths": 1.51, "electronic_permittivity": 2.27, "refractive_index_at_589_nm": 1.52, "birefringence_at_long_wavelengths": 0.003, "birefringence_at_589_nm": 0.003, "abbe_number": 64, "onset_of_direct_absorption_at_1_per_μm_eV": 7.3, "onset_above_band_gap_eV": 1.02, "onset_of_direct_absorption_at_10_per_μm_eV": 7.6, "direct_absorption_at_589_nm_per_μm": 0, "efficiency_of_an_ideal_solar_cell_0.5_μm_thick_by_direct_absorption_percent": 0.0}, "measured": ["Measured on AlAsO4 (trigonal, P3121): refractive index 1.596 (at 589.6 nm)."], "structure": {"cell": {"a": 5.067, "b": 8.558, "c": 5.189, "beta": 119.17}, "sites": [["Al", "2a", 0.0582, 0, 0.3286], ["As", "2a", 0.2684, 0.6266, 0.324], ["O", "2a", 0.0611, 0.5058, 0.4074], ["O", "2a", 0.1446, 0.8086, 0.296], ["O", "2a", 0.2399, 0.5693, 0.0031], ["O", "2a", 0.3674, 0.1225, 0.4177]], "relaxed_in": "r²SCAN", "starting_structure": "a calculated one from the Alexandria database"}, "ground_state": {"method": "r²SCAN", "program": "dft", "energy_above_hull_meV_per_atom": 24, "magnetic_order": "none"}, "notes_on_the_results": {"notes": ["Every transition is moved up by 1.24 eV, which makes the least direct gap 6.30 eV, as in HSE06. That is also its band gap, to within 0.02 eV.", "The transition across r²SCAN's least direct gap, at Γ, is forbidden or nearly so: its Kane energy 2|p|²/m is under 0.01 eV. The first transition at that point whose mean Kane energy is 1 eV or more lies 1.07 eV higher.", "Direct absorption that is under 1 per μm, but can still matter in a thick piece, begins at the least direct gap of 6.30 eV.", "The polarisations' onsets lie close together: their spread, from where one reaches 1 per μm to where all do, is 0.05 eV.", "Up to 13 eV, the mean ε₂, smoothed by 0.1 eV, has peaks of 1.9 at 8.7 eV and 2.4 at 11.4 eV.", "The remaining notes are on the crystal's structure and ground state.", "The crystal lies 24 meV per atom above another structure of this formula, a measured one (COD 9008401) in space group P3_221."]}, "run_times": {"this_property": ["HSE06 single point with band energies (12 atoms, 32 k-points, bands at 1 k-point): 19 s on 16 vCPUs (Intel Xeon).", "r²SCAN single point with independent-particle optics (12 atoms, 108 k-points, 83 bands, k·p interpolation between the k-points): 88 s on 4 vCPUs (Intel Xeon).", "r²SCAN single point with independent-particle optics (12 atoms, 108 k-points, 1 k-point for the optics, 25 empty bands): 34 s on 4 vCPUs (Intel Xeon).", "Together these used 13 vCPU-minutes."]}}